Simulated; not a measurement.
{"formula": "Ni2InGa", "space_group": "P6_3/mmc", "property": "relaxed structure and formation energy", "method": {"name": "r²SCAN", "program": "dft", "known_error": "On alloys and other crystals with few anions or none in our tests, it missed measured formation enthalpies by 0.05 eV per atom and volumes by 1.5% on average. Its competing phases and elements may have used any of our builds. Put on one zero, their energies agreed within 0.13 meV per atom in nine of ten, but about one magnetic run in fifty ended in another state."}, "notes": ["A learned potential took the relaxation's first steps, and DFT finished it. No distortion of lower symmetry was looked for, except any that an order of spins or orbitals brings, so the crystal may be unstable against one.", "The hull is built from a list of measured and predicted phases of these elements, in the same method. Most of those were relaxed by a learned potential and then loosely by DFT, which in a few left the potential's cell as it was.", "In our tests the cohesive energies of 22 transition metals missed by 0.4 eV per atom on average, and a compound carries its elements' errors in proportion.", "The states at the Fermi level are averaged over about 0.1 eV.", "Our list of phases has no other structure of this formula, so none was compared."], "structure": {"cell": {"a": 4.041, "c": 8.049}, "sites": [["Ni", "4f", "1/3", "2/3", 0.5813], ["In", "2c", "1/3", "2/3", 0.25], ["Ga", "2a", 0, 0, 0]], "relaxed_in": "r²SCAN", "before_relaxation": {"source": "a calculated one from the Alexandria database", "space_group": "P6_3/mmc", "cell": {"a": 4.081, "c": 8.212}, "sites": [["Ni", "4f", "1/3", "2/3", 0.5816], ["In", "2c", "1/3", "2/3", 0.25], ["Ga", "2a", 0, 0, 0]]}}, "values": {"formation_energy_eV_per_atom": -0.294, "energy_above_hull_meV_per_atom": 21, "cohesive_energy_eV_per_atom": 3.93, "band_gap_eV": 0.0, "states_at_fermi_level_per_eV_per_atom": 0.43, "unenhanced_sommerfeld_coefficient_mJ_per_K2_per_mol_of_atoms": 1.01, "density_g_per_cm3": 8.81, "volume_Å3_per_atom": 14.23, "magnetic_order": "none", "dimensions_of_bonding": 3, "is_polar": false, "nearest_neighbours_Å": {"Ni–Ga": 2.42, "Ni–In": 2.67}, "neighbours": {"Ni": "3 Ga at 2.42 Å, 4 In (1 at 2.67 and 3 at 2.70 Å) and 4 Ni (3 at 2.68 and 1 at 2.72 Å)", "In": "8 Ni (2 at 2.67 and 6 at 2.70 Å) and 6 Ga at 3.08 Å", "Ga": "6 Ni at 2.42 Å and 6 In at 3.08 Å"}, "lowest_mixture_of_other_formulas": [{"formula": "Ni13Ga9", "space_group": "C2/m", "share_of_atoms": 0.458, "formation_energy_eV_per_atom": -0.376, "structure_is_from": "the Materials Project"}, {"formula": "Ni2In3", "space_group": "P-3m1", "share_of_atoms": 0.417, "formation_energy_eV_per_atom": -0.223, "structure_is_from": "the Materials Project"}, {"formula": "NiGa", "space_group": "P6/mmm", "share_of_atoms": 0.125, "formation_energy_eV_per_atom": -0.402, "structure_is_by_analogy": true}], "energy_above_that_mixture_meV_per_atom": 21}, "notes_on_the_results": {"notes": ["The formation energy is relative to ferromagnetic fcc Ni, tetragonal In and α-Ga.", "The NiGa in the mixture lies 41 meV per atom below a measured form, which is in space group Pm-3m (COD 1523760).", "The relaxed crystal is itself among the listed phases, one from Alexandria.", "No lower state came from starting with parallel spins."]}, "run_times": {"relaxation_and_ground_state": ["The learned potential PET-OMat, first guess at the structure, which DFT may not use (8 atoms): 9 s on 4 vCPUs (Intel Xeon).", "r²SCAN single point, 5 runs (8 atoms): from 8 s (405 k-points, light settings) to 13 s (405 k-points, spin-polarised, light settings) on 4 vCPUs (AMD EPYC), summing to 57 s.", "r²SCAN relaxation (8 atoms, 405 k-points, 5 steps): 16 s on 4 vCPUs (AMD EPYC).", "r²SCAN relaxation (8 atoms, 864 k-points, 4 steps): 8 s on 16 vCPUs (AMD EPYC).", "r²SCAN single point with band energies (8 atoms, 500 k-points, bands at 158 k-points): 17 s on 4 vCPUs (AMD EPYC).", "Together these used 8.7 vCPU-minutes."]}}